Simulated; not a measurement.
{"formula": "CaLa2Y2", "space_group": "R-3m", "property": "optical response and colour of a metal", "method": {"name": "r²SCAN", "program": "dft", "known_error": "In our tests on 21 metals, its reflectance near 633 nm missed the measured one by 4 percentage points in the median, but by 19 to 28 in copper, TiN and AuAl₂, and in an earlier test by 38 in VN."}, "notes": ["The spectrum is that of independent particles, without local fields or spin–orbit coupling. The free electrons' damping isn't calculated, but taken as 0.1 eV. The transitions between bands are smeared by 0.1 eV, and their lifetimes, which would smooth peaks and dips, are left out.", "A reflectance is a flat surface's at normal incidence, and the colour is that of its mirror reflection in daylight. They and ε are means over polarisations. The film is free-standing and has that mean ε, and the sunlight is AM1.5G. The sphere is far smaller than the wavelength, and a value for a range is a mean over photon energy.", "These are the figures of the magnetic order that is given, and can change much with that order. The plasma energy and colour can be far off if the moments are false. r²SCAN misplaces the f levels of La, so the transitions from or to them are unreliable.", "The lowest plasmon is taken as the first energy at which ε₁ rises through zero with an ε₂ under 2, or under 5 if that zero is sharp. The strongest peak of energy loss can lie far higher. Over 8 eV ε₁ often grazes zero, so the plasmon can be many eV wide, and another zero could have counted. Its energy hasn't been tested against measurement.", "The remaining notes are on the crystal's structure and ground state.", "r²SCAN can give a metal moments that are too large, or that the real one lacks, and can choose the wrong order."], "values": {"unscreened_plasma_energy_of_free_electrons_eV": 2.37, "least_unscreened_plasma_energy_over_polarisations_eV": 2.1, "polarisation_of_plasmon_and_onset": "across c", "lowest_plasmon_eV": 10.51, "interband_onset_eV": null, "reflectance_percent": {"450 nm": 61, "550 nm": 59, "633 nm": 59, "650 nm": 59}, "permittivity_at_633_nm": {"ε1": -5.0, "ε2": 21}, "interband_ε2": {"0.5 eV": 42, "0.75 eV": 30, "1 eV": 29, "1.25 eV": 28, "1.5 eV": 27, "2 eV": 20, "3 eV": 7.9, "5 eV": 2.3}, "plasmonic_quality_−ε1/ε2_at_633_nm": 0.24, "colour_CIELAB": {"L*": 81, "a*": 1, "b*": -1, "C*": 1}, "sunlight_absorbed_by_an_opaque_piece_percent": 41, "daylight_through_a_10_nm_film_percent": 25, "width_of_hyperbolic_range_eV": 0.0, "absorption_of_a_small_sphere_in_water_um2_per_um3": {"400 to 700 nm": 20, "700 to 1350 nm": 5.1}, "mean_interband_ε2_from_800_to_2500_nm": 30}, "structure": {"cell": {"a": 3.732, "c": 46.362}, "sites": [["Ca", "3a", 0, 0, 0], ["La", "6c", 0, 0, 0.4041], ["Y", "6c", 0, 0, 0.1984]], "relaxed_in": "r²SCAN", "starting_structure": "a calculated one from the Alexandria database"}, "ground_state": {"method": "r²SCAN", "program": "dft", "energy_above_hull_meV_per_atom": 27, "magnetic_order": "antiferromagnetic"}, "notes_on_the_results": {"notes": ["The free electrons' plasma energy is 2.37 eV (2.5 across c and 2.1 along c). The plasmon is given for light polarised across c, where the crystal conducts best. That polarisation's ε₁ first rises through zero at 0.62 eV, but with an ε₂ of 34 that is too damped to count as a plasmon. The lowest zero that is sharp, or has little loss, is the plasmon at 10.51 eV.", "Up to 8 eV, the mean ε₂ of the transitions between bands has a local peak of 4.0 at 7.1 eV. For light polarised across c, the ε₂ of the transitions between bands is already over 1 at 0.3 eV, the lowest energy that is looked at, so no onset is given. A clear window, in which it stays under 1 just above the plasmon, is looked for only where the plasmon lies under 5 eV.", "At 633 nm, depending on the polarisation, it reflects 61% across c and 56% along c, a contrast of 5 points.", "Between 0.5 and 5 eV, a small sphere of it in water absorbs with its most prominent peak at 4.72 eV, where its cross-section for each volume is 158 μm² per μm³ and ε is −2.4 + 2.7i. The sphere's plasmon needs ε₁ near −3.5 and a small ε₂.", "From 6.34 eV to 6.70 eV, ε₁ is negative for one polarisation and positive for another, and that is the widest of several such stretches. But to count as hyperbolic it has to be larger in size than ε₂ in both, and no such range is 0.05 eV wide. Within that stretch it comes nearest at 6.44 eV, where ε is −0.37 + 2.3i across c and 0.13 + 2.2i along c."]}, "run_times": {"this_property": ["r²SCAN single point with independent-particle optics, with its SCF unconverged (5 atoms, 675 k-points, 89 empty bands, spin-polarised): 9.4 min on 4 vCPUs (AMD EPYC).", "r²SCAN single point with independent-particle optics (5 atoms, 675 k-points, 89 empty bands, k·p interpolation between the k-points, spin-polarised): 14 min on 16 vCPUs (AMD EPYC).", "Together these used 4.4 vCPU-hours."]}}